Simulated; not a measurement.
{"formula": "Sc2HfAl3", "space_group": "Imma", "property": "plasma frequency and Fermi velocity", "method": {"name": "r²SCAN", "program": "The DFT code and BoltzTraP2 26.3.1", "known_error": "In our tests on 28 metals, its plasma frequencies missed the measured ones by 13% in the median and were mostly too high, most of all in the magnets Fe and FeSn, at 1.7 and 2.6 times the measured."}, "notes": ["BoltzTraP2 interpolated the bands from 2985 irreducible k-points. The sums over the Fermi surface are at 300 K, without spin–orbit coupling. The plasma frequency is Drude's, unscreened. All electrons are taken to have one mean free path λ, which isn't calculated. Correlations that make electrons heavier are left out.", "These are the figures of the magnetic order that is given, and can change much with that order."], "caution": "The crystal's structure or ground state is in some doubt; see the notes after the results.", "values": {"plasma_frequency_eV": 3.8, "rms_fermi_velocity_1e5_m_per_s": 3.99, "resistivity_times_mean_free_path_1e-16_ohm_m2": 14.9, "lowest_plasma_frequency_eV": 3.29, "highest_plasma_frequency_eV": 4.04, "resistivity_times_mean_free_path_along_best_axis_1e-16_ohm_m2": 12.9, "resistivity_times_mean_free_path_along_worst_axis_1e-16_ohm_m2": 19.9, "spin_polarisation_of_current_percent": 6}, "structure": {"cell": {"a": 4.272, "b": 8.349, "c": 12.806}, "sites": [["Sc", "4e", 0, 0.25, 0.1668], ["Sc", "4e", 0, 0.25, 0.4988], ["Hf", "4e", 0, 0.25, 0.8337], ["Al", "4a", 0, 0, 0], ["Al", "8h", 0, 0.0042, 0.6678]], "relaxed_in": "r²SCAN", "starting_structure": "a calculated one from the Alexandria database"}, "ground_state": {"method": "r²SCAN", "program": "dft", "energy_above_hull_meV_per_atom": 46, "magnetic_order": "ferromagnetic", "kind_of_order_is_decided_in_this_method": false}, "notes_on_the_results": {"notes": ["The plasma frequency is 4.04 eV along b, 4.03 along a and 3.29 along c, with a root mean square of 3.80.", "The resistivity times λ is 12.9 × 10⁻¹⁶ Ω m² along b, 13.6 along a and 19.9 along c, with a harmonic mean of 14.9.", "The mean plasma frequency is 2.77 eV for the majority spin and 2.60 eV for the minority spin, which add in squares. In these sums the two spins have 0.43 and 0.23 states per eV and atom, with root-mean-square velocities of 3.62 and 4.60 × 10⁵ m/s. With one relaxation time, the current's spin polarisation is 6%, in favour of the majority spin.", "The remaining notes are on the crystal's structure and ground state.", "The magnetic order is undecided, since the lowest states are too close to rank with confidence. DFT often gives a metal weak moments that the real one lacks, so this one's may not be real."]}, "run_times": {"this_property": ["r²SCAN single point with band energies, 13 runs (12 atoms, 576 k-points, spin-polarised): from 25 s (bands at 64 k-points) to 59 s (bands at 533 k-points) on 16 vCPUs (AMD EPYC), summing to 9.6 min.", "BoltzTraP2, band interpolation and Boltzmann transport, 5 runs (12 atoms): from 4 s (17 bands, 64 irreducible k-points) to 45 s (18 bands, 2,985 irreducible k-points) on 4 vCPUs (AMD EPYC), summing to 69 s.", "Together these used 2.6 vCPU-hours."]}}